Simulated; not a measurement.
{"property": "migration barrier of a dopant or an impurity", "host": "Al2O3", "host_structure": "θ-phase", "guest": "Ni", "defect": "interstitial Ni", "charge": 0, "unpaired_electrons": 0, "choice_of_charge": "A rough first look in r²SCAN tried the charges +2, +1 and 0. This one was taken as the lowest of those over part of the gap. It needn't be the stable one at a given Fermi level.", "definition": "The highest point of the lowest path that was found on which the guest can travel without end in at least one direction, counted from the defect's lowest form (a form is a relaxed local minimum), at a fixed charge and spin. As for diffusion in equilibrium, the path needn't pass through that form, though a guest that starts there has to get out of it first. The guest may take a host atom's site while that atom stays beside it (within 3.3 Å for the lowest form, unless the path has a lower one, and about 4.7 Å on the way, or 0.3 Å more in the larger cell). It leaves out the energy to form the defect, and any trapping at others.", "method": "Plane-wave PAW DFT in our DFT code, on the host's r²SCAN lattice, with the supercell fixed and all atoms free. Forms were relaxed from many starts and joined by climbing-image elastic bands, in r²SCAN at 420 eV, in 100 sites with one mean-value k-point. The search then went on from its low forms and hops in 240 sites with the Γ point. In all it took 90 relaxations and 44 bands in r²SCAN. r²SCAN's barrier is from single points on the deciding structures, at 520 eV with one mean-value k-point. HSE06's adds to each of those the change from r²SCAN to HSE06 in the 100-site cell, where both relaxed the forms and the bands. HSE06 had no search of its own. The barrier has no spin polarisation. Single points at 420 eV, with the searches' k-points, then tested the lowest form and the highest saddle against r²SCAN's triplet and, if that lay under 2.5 eV above, against a start with opposite spins. Warnings about magnetism can come from those. There is no zero-point, thermal, spin–orbit or added dispersion term.", "known_errors": "Against measured barriers of interstitials, r²SCAN missed 13 in covalent semiconductors, mostly silicon, by 0.11 eV on average (at worst 0.75 too low); 5 of H, Li and He in TiO₂, SnO₂ and In₂O₃ by 0.42 eV on average (at worst 1.15 too low); and 10 loosely measured ones, most in nitrides, by 0.43 eV on average (at worst 1.15 too low). HSE06 did about as well. None was of a halogen or in HfO₂, ZrO₂ or Al₂O₃, and a measured barrier can include trapping or be along a harder direction. The search can miss a lower form or path. A second one, with other random starts and twice the effort, moved 3 of 97 barriers by over 0.1 eV. VASP, on the same structures, came within 0.02 eV of 18 r²SCAN barriers of closed-shell defects in hosts with a gap, on average, and 0.11 at worst.", "migration_barrier_eV": {"r2SCAN": 0.44, "HSE06": 0.48}, "r2SCAN_barrier_is_for_travel": "along [0 1 0]", "directions": {"about": "These are r²SCAN's as relaxed, and those by extent count from form A. Directions and planes are in the conventional cell, and stand for their equivalents, which together may span more dimensions than one path does. All but the lowest had a lighter search, and so are upper bounds.", "r2SCAN_barriers_by_extent_of_travel_eV": {"along [0 1 0]": 0.44, "within the (2 0 -1) plane": 2.29, "in all three dimensions": 2.61}}, "path": {"about": "Structures and energies here are r²SCAN's as relaxed, before the final single points, and energies count from form A. A letter stands for all of a form's copies by symmetry, and a hop may be taken either way. Up to five of the lowest forms are listed, with those on the path. Other atoms than those named may lie well off their sites.", "forms": {"A": {"r2SCAN_energy_eV": 0.0, "is": "Ni between the sites. Nearest to the guest are 2 O at 1.79 Å and 1 Al at 2.23 Å."}, "B": {"r2SCAN_energy_eV": 0.53, "is": "Ni between the sites. Nearest to the guest are 2 O at 1.87 Å, 2 O at 2.11 to 2.28 Å and 2 Al at 2.13 to 2.30 Å."}, "C": {"r2SCAN_energy_eV": 1.56, "is": "Ni between the sites. Nearest to the guest are 4 O at 1.82 to 2.25 Å and 2 Al at 2.11 to 2.27 Å."}, "D": {"r2SCAN_energy_eV": 1.58, "is": "Ni between the sites. Nearest to the guest are 2 O at 1.75 to 1.79 Å."}, "E": {"r2SCAN_energy_eV": 1.73, "is": "Ni between the sites. Nearest to the guest are 2 O at 1.83 Å, 2 O at 2.11 to 2.15 Å and 1 Al at 2.13 Å."}}, "hops": [{"hop": 1, "between": ["A", "A"], "largest_moves": "Ni by 1.5 Å", "r2SCAN_energies_along_it_eV": [0.0, 0.14, 0.44, 0.14, 0.0], "is_the_highest": true}], "a_sequence_of_hops_that_repeats": [1], "at_the_highest_saddle": "Nearest to the guest are 3 O at 1.85 to 1.99 Å and 1 Al at 2.20 Å."}, "r2SCAN_as_relaxed_by_sites_in_the_supercell_eV": {"100": 0.43, "240": 0.44, "100, for the larger cell's form and saddle": 0.44}, "structures": {"about": "The cells are the host's r²SCAN ones. The atoms are those within 4.5 Å of the guest, in Å from it, as r²SCAN relaxed them. The saddle needn't lie beside the lowest form.", "space_group": "C2/m (12)", "conventional_cell_ang": [[11.807, 0.0, 0.0], [0.0, 2.909, 0.0], [-1.365, 0.0, 5.451]], "supercell_ang": [[2.729, 8.728, -10.903], [2.729, -8.728, -10.903], [-13.171, 0.0, 5.451]], "lowest_form": ["Ni 0.00 0.00 0.00", "O 1.49 0.79 -0.59", "O -1.49 -0.78 0.62", "Al 1.69 0.75 1.26", "Al -1.72 -0.74 -1.22", "Al 1.59 -0.77 -1.79", "Al -1.59 0.77 1.82", "O -0.35 -0.76 -2.44", "O 0.33 0.77 2.48", "O 1.27 -2.22 -0.62", "O -1.29 2.23 0.66", "Al 1.58 -2.14 1.11", "Al -1.59 2.14 -1.08", "O 2.59 -0.74 1.47", "O -2.61 0.75 -1.43", "O -0.29 2.17 -2.34", "O 0.28 -2.16 2.37", "Al 1.56 2.23 -1.75", "Al -1.58 -2.22 1.79", "O 1.68 0.71 -3.10", "O -1.70 -0.70 3.13", "O -2.58 -2.23 -1.43", "O 2.56 2.23 1.47", "O 3.40 -0.75 -1.42", "O -3.41 0.75 1.45", "Al -0.16 0.72 -3.73", "Al 0.14 -0.71 3.77", "O 1.21 3.64 -0.58", "O -1.23 -3.63 0.61", "Al -1.61 -3.65 -1.10", "Al 1.59 3.65 1.14", "O 1.68 -2.19 -3.11", "O -1.70 2.20 3.14", "O 3.40 2.21 -1.42", "O -3.41 -2.20 1.45", "Al 1.53 -3.66 -1.73", "Al -0.16 -2.18 -3.74", "O -0.31 -3.64 -2.35", "Al -1.55 3.67 1.77", "Al 0.15 2.19 3.78", "O 0.30 3.65 2.39", "Al 4.29 0.74 -1.10"], "highest_saddle": ["Ni 0.00 0.00 0.00", "O -1.68 0.00 0.76", "O 1.24 -1.46 -0.54", "O 1.24 1.46 -0.54", "Al -1.91 0.00 -1.09", "Al 1.53 0.00 -1.79", "Al 1.43 -1.42 1.26", "Al 1.43 1.42 1.26", "O -0.53 0.00 -2.33", "O 2.43 0.00 1.57", "O 0.12 -1.47 2.52", "O 0.12 1.47 2.52", "Al -1.74 -1.48 1.89", "Al -1.74 1.48 1.89", "O -1.39 -2.90 0.72", "O -1.39 2.90 0.72", "O -2.77 -1.49 -1.33", "O -2.77 1.49 -1.33", "Al -1.77 -2.89 -1.00", "Al -1.77 2.90 -1.00", "O 3.29 0.00 -1.35", "Al 1.38 -2.93 -1.65", "Al 1.38 2.93 -1.65", "O -0.46 -2.89 -2.24", "O -0.46 2.89 -2.24", "O 1.53 -1.44 -3.03", "O 1.53 1.44 -3.03", "O -1.87 0.00 3.24", "Al -0.03 0.00 3.86", "Al -0.34 -1.44 -3.63", "Al -0.34 1.44 -3.63", "O 2.36 -2.89 1.53", "O 2.36 2.89 1.53", "O -3.58 -1.48 1.55", "O -3.58 1.48 1.55"]}, "warnings_in_any_run_including_those_set_aside": {"cutoff_below_recommended": "The cutoff of 420 eV is below the recommended 500 eV.", "changed_orbitals": "An atom's p, d or f electrons moved to other orbitals or atoms between two SCF runs.", "neb_electronic_states": "The barrier may be based on energies from two different electronic states.", "neb_end_point": "The first end point is at least 0.137 eV higher than another geometry on the same side of the energy maximum, so the barrier from this end point is underestimated.", "lost_moment": "An atom or the cell lost its initial magnetic moment."}, "run_times": ["a first look at one charge, with several r²SCAN relaxations side by side, in our DFT code (101 atoms): 314 s on 16 vCPUs (AMD EPYC).", "a stretch of the search, which is many r²SCAN relaxations and elastic bands, in our DFT code, 2 runs (101 to 241 atoms): 1,273 to 1,999 s each on 16 vCPUs (AMD EPYC).", "r²SCAN single point, in our DFT code, 2 runs (101 atoms): 17 to 18 s each on 16 vCPUs (AMD EPYC).", "r²SCAN single point, at the higher cutoff and on the finer mesh, in our DFT code, 3 runs (241 atoms): 35 to 40 s each on 16 vCPUs (AMD EPYC).", "relaxations in r²SCAN and then in HSE06, in our DFT code (101 atoms): 76 s on 16 vCPUs (AMD EPYC).", "elastic bands in r²SCAN and then in HSE06, with their ends' relaxations, in our DFT code, 2 runs (101 atoms): 305 to 336 s each on 16 vCPUs (AMD EPYC, Intel Xeon).", "HSE06 single point, in our DFT code (101 atoms): 38 s on 16 vCPUs (AMD EPYC).", "r²SCAN single points that test a closed shell against spin-polarised states, in our DFT code (241 atoms): 147 s on 16 vCPUs (AMD EPYC).", "r²SCAN and HSE06 single points that test a closed shell against spin-polarised states, in our DFT code, 2 runs (101 atoms): 133 to 156 s each on 16 vCPUs (AMD EPYC)."]}